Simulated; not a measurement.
{"defect": "a vacancy of O", "place": "3.9 Å from the electrode's outer plane at interface 2, in the amorphous Al₂O₃", "stack": "amorphous Al₂O₃ between Mo(110) electrodes with 6.2 more O per nm²", "series": ["A vacancy of O, in a stack of amorphous Al₂O₃ between Mo(110) electrodes with 6.2 more O per nm², by its depth"], "model": "The clean cell has 259 atoms and an area of 112 Å², with sides of 10.3 and 10.9 Å. It repeats the electrode and the oxide with no vacuum, so it's a shorted capacitor with two interfaces, whose outer planes of metal are 19.3 Å apart. The electrode is 5 atomic planes of bcc Mo(110). It has r²SCAN's lattice. The oxide has 7 O atoms beyond its formula for each interface. So thin a glass lies partly in layers along the electrodes. The learned potential PET-MAD melted the oxide and cooled it over 19 ps to its bulk's density, with springs that kept the electrode whole and the layers from mixing. r²SCAN took one of 3 such stacks, in which less space charge was frozen than in the lowest, tried 14 local disturbances on it (none of the last round lowered it by over 0.06 eV), and relaxed its atoms and period. It is one model, and a real interface has many structures. A barrier comes from a straight line through the oxide's inner potentials, extended towards the metal, though in a glass they can bend. ", "method": "Plane-wave PAW DFT in our DFT code, with waves that fade out about a cutoff of 510 eV and end at 561, a shifted 2×2×1 k-mesh and 0.2 eV of Gaussian smearing, extrapolated to none. The meta-GGA r²SCAN and the screened hybrid HSE06 each relaxed all the atoms, and the meta-GGA LAK is a single point on r²SCAN's structures. Each functional's last run had a search for lower electronic states, and a free spin unless a note says otherwise. A hybrid gives the oxide the widest gap of these, and is the least suited to the metal. The learned potential PET-MAD relaxed 16 starts at this site. r²SCAN relaxed 4 of the resulting forms and the unrelaxed site, and then the lowest with its ions moved as for a higher and a lower charge. HSE06 began from r²SCAN's lowest, from any near rival of another charge, from the unrelaxed site, and with those moves if a level lay near the Fermi level. Before r²SCAN's lowest form was chosen, another learned potential relaxed 64 distortions of the best so far, and r²SCAN relaxed 2 of the new forms that it gave. The lattice is the clean stack's. Every formation energy includes r²SCAN's step to a 4×4×1 mesh, which is +0.02 eV. The oxide's band edges are its bulk's in the same functional, lined up by the potential at its inner atoms. A glass's lie in the tails of its bands. The cell is neutral, so any charge on the defect comes from the electrodes, whose Fermi level sets it. Every value is for this cell's 8.9 × 10¹³ defects per cm², with no correction to a lone defect. Inside the oxide that density favours smaller charges, lowers a positive defect's levels and raises a negative one's. No value has vibrations or temperature.", "known_errors": "Against 10 measured barriers for electrons, in stacks with stoichiometric interfaces, HSE06 was 1.34 eV off on average (42% of their size), mostly too low. That failed our check, as it did no better between like cases than predicting no change. Against 8 measured barriers for electrons, in stacks with oxidised interfaces, HSE06 was 0.80 eV off on average (25% of their size), mostly too low. That failed our check, as it did no better between like cases than predicting no change. A defect's shift of the barrier had the measured sign in 9 of 9 cases in HSE06, as a median over sites, though 7 of those medians were under 0.1 eV. No formation energy or size of a shift was checked. Where this model's barriers differ from a real gate's, a defect inside the oxide can take another charge there, and its energy differs by about its charge times that. In r²SCAN, doubling the cell's area (at one k-point) lowered the formation energies of charged defects inside the oxide by 0.07 to 0.21 eV in HfO₂ (four cases, averaging 3.5% of their mean size) and by 0.4 to 0.5 eV in SiO₂ (three, 23%). It moved two in amorphous Al₂O₃ by −0.1 and +0.7 eV, the second of which had rebuilt the small cell's glass, and two at an interface by up to 0.06 eV. A harder search, from other random starts, agreed within 0.02 eV in 22 of 23 sampled cases, and lowered one O vacancy in a glass by 1.4 eV (23%). Both used only PET-MAD. Further starts from another learned potential lowered 5 of 50 cases by over 0.1 eV, by a median of 0.4 eV (19%) and up to 4.8, and the method says whether this case had those. No search annealed, so a lower form can still be missed, above all in a glass.", "notes": ["In HSE06 and r²SCAN the bonding also changed over 5 Å from the defect (Al186–O212 and Mo3–O231), which is particular to this model, and the bands' shifts include that dipole."], "conventions": "A formation energy exchanges atoms with O₂ molecules. Edges and peaks count from the Fermi level, and the near atoms' places from the defect, with z rising through the oxide from interface 1 to 2. The barrier runs from the Fermi level to the oxide's conduction edge, and HSE06's is for its own relaxed stack. The bands' shift fades towards a far electrode because the two are shorted. The barrier's shift follows that of the bands back to the nearer interface, and a positive one raises the electrode's effective work function. A peak is one in the density of Kohn–Sham states on the oxide's atoms near the defect, between −5 and +2.8 eV, and isn't a charge transition level. An orbital of both spins that lay wholly on those atoms would count as two states. The energy of moving this site's O atom elsewhere is the vacancy's formation energy plus that of the O in its new place, in a separate cell with r²SCAN's structure, so the two don't interact. A negative scavenging energy means that the electrode's interior would take it. An O that is added at the interface often takes another's site and pushes that one along it or into the oxide, so its energy depends on this model's structure.", "the_site_in_the_clean_stack_in_r²SCAN": [{"atom": "O114", "bonds_angstrom": ["Al 1.76", "Al 1.79", "Al 1.84"], "bader_charge": -1.72}], "formation_energy_eV": {"HSE06": 5.34, "LAK": 5.79, "r²SCAN": 5.64}, "scavenging_energies_eV": {"between the electrode's inner atoms": {"HSE06": 4.65, "LAK": 4.76, "r²SCAN": 4.5}}, "moving_its_O_to_the_nearer_interface_eV": {"HSE06": 1.44, "LAK": 1.73, "r²SCAN": 1.53}, "electron_barrier_of_the_clean_interface_eV": {"HSE06": 1.6, "LAK": 1.44, "r²SCAN": 1.4}, "shift_of_that_barrier_eV": {"HSE06": -0.4, "LAK": -0.48, "r²SCAN": -0.47}, "agreement_of_the_functionals": {"formation_energy": "the same sign in all, with a spread of 0.45 eV, or 8% of its mean size", "shift_of_the_barrier": "the same sign in all, with a spread of 0.08 eV, or 18% of its mean size"}, "relaxed_structure": {"HSE06": {"bonds_angstrom": {"Al134": {"O188": 1.7, "O256": 1.72, "O105": 1.73, "O93": 1.79}, "Al235": {"O156": 1.77, "O92": 1.79, "O118": 1.8, "O106": 1.81}, "Al198": {"O254": 1.77, "O203": 1.78, "O156": 1.79, "O256": 1.82}}, "distances_across_the_vacancy_angstrom": {"Al134–Al198": {"now": 3.03, "clean": 2.52}, "Al235–Al198": {"now": 3.14, "clean": 2.7}, "Al134–Al235": {"now": 4.63, "clean": 3.53}}, "new_bonds_between_host_atoms_angstrom": {"O93–Al134": 1.79, "O104–Al192": 2.06, "O115–Al122": 2.08, "Al135–O231": 1.99, "O138–Al170": 1.95, "Al186–O212": 2.03, "Al228–O232": 1.98}, "broken_bonds_angstrom": {"Mo3–O231": 2.91, "Mo4–O156": 3.33, "Al170–O232": 2.56}, "largest_move_of_a_host_atom_angstrom": {"within 5 Å": 0.93, "beyond": 0.54}, "near_atoms_angstrom": {"O156": [-1.58, 0.11, 0.76], "Al198": [-0.81, -1.38, 1.36], "Al235": [-0.89, 1.73, 0.95], "O256": [0.43, -2.31, 0.41], "Al134": [0.44, -2.09, -1.3], "O83": [1.55, 1.25, -1.91], "O133": [-1.17, 0.97, -2.33], "O254": [0.32, -0.86, 2.63], "O106": [0.34, 2.78, 0.13], "O105": [1.92, -1.32, -1.75], "O188": [-1.12, -1.89, -1.96], "O92": [-0.13, 1.71, 2.57], "Al103": [2.78, 0.13, -1.38], "O203": [-2.3, -2.24, 0.92], "O200": [3.31, -0.38, 0.18], "Al236": [1.68, 2.74, -0.99], "Al145": [0.46, 0.8, -3.3], "O118": [-2.14, 2.7, 0.09], "O93": [0.85, -3.56, -2.24]}}, "r²SCAN": {"bonds_angstrom": {"Al134": {"O188": 1.7, "O256": 1.72, "O105": 1.73, "O93": 1.79}, "Al235": {"O156": 1.77, "O92": 1.78, "O118": 1.8, "O106": 1.81}, "Al198": {"O254": 1.77, "O203": 1.78, "O156": 1.79, "O256": 1.82}}, "distances_across_the_vacancy_angstrom": {"Al134–Al198": {"now": 3.0, "clean": 2.51}, "Al235–Al198": {"now": 3.14, "clean": 2.69}, "Al134–Al235": {"now": 4.6, "clean": 3.52}}, "new_bonds_between_host_atoms_angstrom": {"O93–Al134": 1.79, "O104–Al192": 2.07, "O115–Al122": 2.06, "Al135–O231": 1.99, "O138–Al170": 1.94, "Al186–O212": 2.03, "Al228–O232": 1.97}, "broken_bonds_angstrom": {"Mo3–O231": 2.92, "Al170–O232": 2.56}, "largest_move_of_a_host_atom_angstrom": {"within 5 Å": 0.83, "beyond": 0.54}}}, "other_minima_without_the_electronic_search": {"HSE06": [{"eV_higher": 1.13}], "r²SCAN": [{"eV_higher": 0.59}, {"eV_higher": 1.08}]}, "electrons": {"HSE06": {"oxide_edges_nearest_the_defect_in_the_clean_stack_eV": {"valence": -3.82, "conduction": 1.61}, "those_edges_as_the_layer_of_defects_shifts_them_eV": {"valence": -4.21, "conduction": 1.23}, "peaks_that_it_adds_in_that_gap": "none found", "bader_electrons_gained_by_the_electrode": 1.04, "bader_charges": {"Al134": 2.56, "Al235": 2.57, "Al198": 2.53}, "their_changes_from_the_clean_stack": {"Al134": -0.01, "Al235": -0.02, "Al198": -0.04}, "spin_on_the_near_atoms_muB": 0.0, "shift_of_the_oxide's_bands_eV_by_distance_from_that_interface": {"4 Å": -0.39, "8 Å": -0.25, "10 Å": -0.19, "13 Å": -0.14, "16 Å": -0.06}}, "LAK": {"oxide_edges_nearest_the_defect_in_the_clean_stack_eV": {"valence": -3.04, "conduction": 1.44}, "those_edges_as_the_layer_of_defects_shifts_them_eV": {"valence": -3.49, "conduction": 0.99}, "peaks_that_it_adds_in_that_gap": "none found", "bader_electrons_gained_by_the_electrode": 1.05, "bader_charges": {"Al134": 2.58, "Al235": 2.58, "Al198": 2.55}, "their_changes_from_the_clean_stack": {"Al134": -0.01, "Al235": -0.02, "Al198": -0.04}, "spin_on_the_near_atoms_muB": 0.0, "shift_of_the_oxide's_bands_eV_by_distance_from_that_interface": {"4 Å": -0.45, "8 Å": -0.29, "10 Å": -0.23, "13 Å": -0.18, "16 Å": -0.06}}, "r²SCAN": {"oxide_edges_nearest_the_defect_in_the_clean_stack_eV": {"valence": -2.97, "conduction": 1.4}, "those_edges_as_the_layer_of_defects_shifts_them_eV": {"valence": -3.41, "conduction": 0.96}, "peaks_that_it_adds_in_that_gap": "none found", "bader_electrons_gained_by_the_electrode": 1.02, "bader_charges": {"Al134": 2.57, "Al235": 2.58, "Al198": 2.54}, "their_changes_from_the_clean_stack": {"Al134": -0.01, "Al235": -0.02, "Al198": -0.04}, "spin_on_the_near_atoms_muB": 0.0, "shift_of_the_oxide's_bands_eV_by_distance_from_that_interface": {"4 Å": -0.44, "8 Å": -0.28, "10 Å": -0.22, "13 Å": -0.17, "16 Å": -0.06}}}, "in_a_second_code": {"about": "r²SCAN single points in VASP at 600 eV, on the same structures and 2×2×1 mesh, with and without spin, and with its own molecules' energies and our DFT code's step to the denser mesh.", "formation_energy_eV": 5.67, "shift_of_the_barrier_eV": -0.47}, "run_times": ["search of the defect's forms with the learned potential PET-MAD, 3 runs (258 to 260 atoms): 132 to 298 s each on 16 vCPUs (AMD EPYC, Intel Xeon).", "relaxation with r²SCAN in our DFT code, 24 runs (258 to 260 atoms): 69 to 667 s each on 16 vCPUs (AMD EPYC, Intel Xeon).", "single point with r²SCAN in our DFT code, 8 runs (258 to 260 atoms): 272 to 1,179 s each on 16 vCPUs (AMD EPYC, Intel Xeon).", "relaxations with a learned potential, and not DFT, 3 runs (258 to 260 atoms): 9 to 17 s each on one shared H100.", "single point with HSE06 in our DFT code, 2 runs (258 to 259 atoms): 155 to 163 s each on one H200.", "relaxation with HSE06 in our DFT code (259 atoms): 38 s on one H100.", "single point with HSE06 in our DFT code, 3 runs (259 to 260 atoms): 148 to 203 s each on one H100.", "relaxation with HSE06 in our DFT code, 3 runs (258 to 259 atoms): 29 to 51 s each on one H200.", "single point with LAK in our DFT code, 4 runs (258 to 260 atoms): 894 to 2,167 s each on 16 vCPUs (AMD EPYC).", "survey of an interstitial's places with the learned potential PET-MAD, 2 runs (260 atoms): 127 to 163 s each on 16 vCPUs (AMD EPYC, Intel Xeon).", "single point with PBEsol in our DFT code, 3 runs (259 to 260 atoms): 379 to 781 s each on 16 vCPUs (AMD EPYC)."]}